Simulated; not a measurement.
{"formula": "C8H10Cl2O4Pb2", "space_group": "P2_1/c", "property": "band gap", "method": {"name": "HSE06, without phonons or spin–orbit coupling, but for the values that name the coupling", "program": "dft", "known_error": "In our tests on ten halides of Tl or Pb, HSE06 without spin–orbit coupling missed the measured gap by 0.3 eV on average, either way."}, "notes": ["The change that spin–orbit coupling makes to the gap is from HSE06 made self-consistent with it.", "In our tests on five halides of Tl or Pb, HSE06's gap with the coupling was 0.4 to 1.0 eV narrower than the measured one."], "values": {"band_gap_eV": 4.94, "gap_type": "direct", "valence_top_at": "Γ", "conduction_bottom_at": "Γ", "least_direct_gap_eV": 4.94, "band_gap_with_spin_orbit_eV": 4.34, "least_direct_gap_with_spin_orbit_eV": 4.34}, "structure": {"cell": {"a": 9.737, "b": 8.886, "c": 6.57, "beta": 96.23}, "sites": [["Pb", "4e", 0.0629, 0.1234, 0.2559], ["H", "4e", 0.2901, 0.579, 0.6533], ["H", "4e", 0.3567, 0.6049, 0.3072], ["H", "4e", 0.3726, 0.099, 0.1817], ["H", "4e", 0.4801, 0.0995, 0.6444], ["H", "4e", 0.4897, 0.2053, 0.8715], ["C", "4e", 0.2294, 0.0841, 0.7961], ["C", "4e", 0.3632, 0.0079, 0.8776], ["C", "4e", 0.3765, 0.5123, 0.6101], ["C", "4e", 0.4888, 0.0901, 0.8111], ["O", "4e", 0.1212, 0.0637, 0.8892], ["O", "4e", 0.226, 0.1673, 0.6409], ["Cl", "4e", 0.1353, 0.679, 0.9631]], "relaxed_in": "r²SCAN+rVV10", "starting_structure": "a measured one from the Crystallography Open Database"}, "ground_state": {"method": "r²SCAN+rVV10", "program": "dft", "energy_above_hull_meV_per_atom": 88, "band_gap_eV": 4.13, "band_gap_with_spin_orbit_eV": 3.55, "magnetic_order": "none"}, "run_times": {"this_property": ["HSE06 single point with band energies, 2 runs (52 atoms, 12 k-points): 32 s (bands at 1 k-point) and 48 s (bands at 6 k-points) on 16 vCPUs (AMD EPYC).", "HSE06+SOC single point with band energies (52 atoms, 12 k-points, bands at 1 k-point): 2.6 min on 32 vCPUs (AMD EPYC).", "Together these used 1.7 vCPU-hours."]}}